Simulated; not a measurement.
{"formula": "Ag5Sb", "space_group": "Amm2", "property": "optical response and colour of a metal", "method": {"name": "r²SCAN", "program": "dft", "known_error": "In our tests on 21 metals, its reflectance near 633 nm missed the measured one by 4 percentage points in the median, but by 19 to 28 in copper, TiN and AuAl₂, and in an earlier test by 38 in VN."}, "notes": ["The spectrum is that of independent particles, without local fields or spin–orbit coupling. The free electrons' damping isn't calculated, but taken as 0.1 eV. The transitions between bands are smeared by 0.1 eV, and their lifetimes, which would smooth peaks and dips, are left out.", "A reflectance is a flat surface's at normal incidence, and the colour is that of its mirror reflection in daylight. They and ε are means over polarisations. The film is free-standing and has that mean ε, and the sunlight is AM1.5G. The sphere is far smaller than the wavelength, and a value for a range is a mean over photon energy.", "r²SCAN puts the filled d bands of Ag too high, so any transitions from them begin too low, in a true metal by some tenths of an eV.", "The lowest plasmon is taken as the first energy at which ε₁ rises through zero with an ε₂ under 2, or under 5 if that zero is sharp. The strongest peak of energy loss can lie far higher. Over 8 eV ε₁ often grazes zero, so the plasmon can be many eV wide, and another zero could have counted. Its energy hasn't been tested against measurement."], "caution": "The crystal's structure or ground state is in some doubt; see the notes after the results.", "structure": {"cell": {"a": 4.732, "b": 3.014, "c": 15.992}, "sites": [["Ag", "2a", 0, 0, 0], ["Ag", "2a", 0, 0, 0.3126], ["Ag", "2a", 0, 0, 0.6563], ["Ag", "2b", 0.5, 0, 0.2071], ["Ag", "2b", 0.5, 0, 0.5534], ["Sb", "2b", 0.5, 0, 0.8855]], "relaxed_in": "r²SCAN", "starting_structure": "a calculated one from the Alexandria database"}, "values": {"unscreened_plasma_energy_of_free_electrons_eV": 6.32, "least_unscreened_plasma_energy_over_polarisations_eV": 5.86, "polarisation_of_plasmon_and_onset": "along b", "lowest_plasmon_eV": 9.37, "interband_onset_eV": null, "reflectance_percent": {"450 nm": 65, "550 nm": 71, "633 nm": 74, "650 nm": 73}, "permittivity_at_633_nm": {"ε1": -16, "ε2": 16}, "interband_ε2": {"0.5 eV": 80, "0.75 eV": 70, "1 eV": 40, "1.25 eV": 26, "1.5 eV": 22, "2 eV": 15, "3 eV": 7.4, "5 eV": 4.2}, "plasmonic_quality_−ε1/ε2_at_633_nm": 1.0, "colour_CIELAB": {"L*": 88, "a*": 0, "b*": 5, "C*": 5}, "sunlight_absorbed_by_an_opaque_piece_percent": 25, "daylight_through_a_10_nm_film_percent": 29, "width_of_hyperbolic_range_eV": 0.0, "absorption_of_a_small_sphere_in_water_um2_per_um3": {"400 to 700 nm": 19, "700 to 1350 nm": 3.3}, "mean_interband_ε2_from_800_to_2500_nm": 46}, "ground_state": {"method": "r²SCAN", "program": "dft", "energy_above_hull_meV_per_atom": 83, "magnetic_order": "none"}, "notes_on_the_results": {"notes": ["The free electrons' plasma energy is 6.32 eV (6.0 along a, 7.0 along b and 5.9 along c). The plasmon is given for light polarised along b, where the crystal conducts best. With the transitions between bands, the lowest plasmon lies at 9.37 eV, where that polarisation's ε₁ rises through zero and ε₂, with the free electrons' part, is 1.7.", "Up to 8 eV, the mean ε₂ of the transitions between bands has a local peak of 80 at 0.5 eV. For light polarised along b, the ε₂ of the transitions between bands is already over 1 at 0.3 eV, the lowest energy that is looked at, so no onset is given. A clear window, in which it stays under 1 just above the plasmon, is looked for only where the plasmon lies under 5 eV.", "At 633 nm, by axis, ε is −15 + 16i along a, −23 + 11i along b and −10 + 21i along c. Depending on the polarisation, it reflects 72% along a, 84% along b and 65% along c, a contrast of 19 points.", "The absorption of a small sphere of it in water has no strong, clear peak between 0.5 and 5 eV, but rises to 105 μm² per μm³ by 5 eV. The sphere's plasmon needs ε₁ near −3.5 and a small ε₂.", "The remaining notes are on the crystal's structure and ground state.", "Another structure of this formula, one from Alexandria in space group Cmmm, lies 45 meV per atom below the crystal."]}, "run_times": {"this_property": ["r²SCAN single point with independent-particle optics (6 atoms, 560 k-points, 280-point k-mesh for the optics, 91 bands, k·p interpolation between the k-points): 2.0 min on 4 vCPUs (Intel Xeon)."]}}